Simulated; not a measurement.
{"formula": "Ag4IBrCl2", "space_group": "I-4", "property": "Bader charges", "method": {"name": "r²SCAN+rVV10, with Bader's analysis of the density", "program": "our DFT code", "known_error": "In our tests on over 100 crystals, our DFT code's and VASP's mean charges of an element differed by 0.01 e in the median, and by about 0.3 e at most, in perchlorates, where our DFT code's match a calculation with all the electrons."}, "notes": ["A Bader charge is not an oxidation state: in a salt it's usually smaller, and in an alloy it also counts how the atoms share the space.", "Our own script averages the atoms' charges, and gives any maximum of the density on a bond between two like atoms of a non-metal or metalloid to those atoms.", "The values leave out spin–orbit coupling.", "The remaining notes are on the crystal's structure and ground state.", "r²SCAN+rVV10 puts Cu's and Ag's filled d levels too high, so such a compound's gap is typically 1 to 2 eV too narrow, and can close."], "structure": {"cell": {"a": 6.012, "c": 12.779}, "sites": [["Ag", "8g", 0.2253, 0.2419, 0.6284], ["I", "2a", 0, 0, 0], ["Br", "2c", 0, 0.5, 0.25], ["Cl", "2b", 0, 0, 0.5], ["Cl", "2d", 0, 0.5, 0.75]], "relaxed_in": "r²SCAN+rVV10", "starting_structure": "a calculated one from the Open Quantum Materials Database"}, "values": {"mean_charges_e": {"Ag": 0.5, "I": -0.32, "Br": -0.49, "Cl": -0.59}, "mean_basin_volumes_Å3": {"Ag": 24.4, "I": 42.7, "Br": 34.2, "Cl": 28.2}}, "ground_state": {"method": "r²SCAN+rVV10", "program": "our DFT code", "energy_above_hull_meV_per_atom": 71, "magnetic_order": "none"}, "run_times": {"this_property": ["Our DFT code, r²SCAN+rVV10 single point with Bader charges (8 atoms, 144 k-points): 37 s on 4 vCPUs (Intel Xeon)."]}}